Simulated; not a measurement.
{"material": "amorphous Si₀.₈La₀.₂O₁.₉ on GaN", "family": "amorphous insulators on GaN and silicon carbide", "design": {"channel": "GaN", "host": "Si", "guest": "La", "share": 0.2, "nitrogen": 0}, "what": "band alignment of amorphous Si₀.₈La₀.₂O₁.₉ on GaN(0001)", "method": "The line-up is the mean of 10 stacks in r²SCAN, and the insulator's edges are the median of 6 vibrating cells in dielectric-dependent PBE0. All were quenched with the learned potential PET-MAD. The channel's edges are HSE06's, with spin–orbit coupling. The code is our DFT code, but for the channel's lattice and spin–orbit shift and the permittivity, which are VASP's. The interfaces are abrupt, with no interlayer. A stack has a gap if r²SCAN gives it over 0.3 eV at its one k-point. The others are averaged in, and the barriers are unsound if they are the majority. The optical permittivity is from r²SCAN in VASP.", "check_against_measurements": {"summary": "Barriers for holes were compared with 18 photoemission values from three groups, mostly of simple oxides on GaN. A change of insulator within one group's values was 0.63 eV off, against 1.03 eV for predicting no change, but among the metal oxides alone it was hardly better than predicting no change. Barriers for electrons failed the same check (1.6 eV off, no better than no change), and oxynitrides, the interface's own dipole and the other properties are unchecked.", "properties": {"barrier for holes": {"bar": "missed, with an error in a change of 0.63 eV, where 0.5 was allowed and predicting no change gives 1.03", "least_change_taken_as_resolved": "0.65 eV"}}, "failed": {"barrier for electrons": "an error in a change of 1.63 eV, against a bar of 0.50 and 1.60 for predicting no change"}}, "known_limit": "Against 12 measured cases on GaN and SiC, ten of this method's conduction edges were within about 0.8 eV, as often high as low. MgO's was about 3 eV too low, and that of an oxide of Al and Ti 1.5 eV too high. So a change in the barrier for electrons between insulators was no better than predicting none.", "caveats": ["By our own rule, a cell is partly crystallised if its cations' strongest Bragg peak is over half a perfect crystal's. Glassy ones have 0.15 to 0.4 of it, and some lie between.", "The hybrid's gaps of these glasses can miss those of real films by about 2 eV either way. Silica's is 9.9 eV against a measured 8.9 (Afanas'ev and Stesmans, 2000), and MgO's barriers on GaN are 2.3 eV for holes and 0.1 for electrons, against a measured 1.2 and 2.8 (Supardan and colleagues, 2019)."], "against_photoemission": "This very pair wasn't compared. In the check's SiO₂ on GaN, the barrier for holes is within 0.1 eV of the median of 2 series of measurements (whose values span 1.2 eV). This design may miss by another amount.", "percent_of_stacks_with_a_gap": 100.0, "channel_gap_ev": 3.154, "values": {"electron_barrier_ev": 3.36, "hole_barrier_ev": 1.656, "insulator_gap_ev": 8.17, "density_g_cm3": 3.149, "optical_permittivity": 2.517}, "standard_errors_of_sampling": {"electron_barrier_ev": 0.15, "hole_barrier_ev": 0.156, "insulator_gap_ev": 0.071, "density_g_cm3": 0.015, "optical_permittivity": 0.016}, "partly_crystallised_but_counted_with_the_rest": {"stacks": "0 of 10", "cells_of_the_glass": "0 of 6"}, "definitions": "The barrier for holes is the channel's valence edge less the insulator's, and that for electrons is the insulator's conduction edge less the channel's. By our own rule, the glass's valence edge passes over one filled level for every 20 anions, which in oxides usually puts it 0.2 to 0.7 eV under the highest, and with nitrogen can put it further. Its conduction edge passes over up to as many empty levels that are spread over fewer than ten atoms.", "run_times": ["r²SCAN and HSE06 on the channel's crystal in our DFT code (4 atoms): 11 s on 16 vCPUs (Intel Xeon).", "melt, quench and vibrations of the glass with PET-MAD, 6 runs (116 atoms): 2,178 to 2,872 s each on 4 vCPUs (AMD EPYC).", "r²SCAN relaxation of the glass in our DFT code, 6 runs (116 atoms): 149 to 492 s each on 16 vCPUs (AMD EPYC).", "levels of the glass in our DFT code, once with HSE06 and twice with dielectric-dependent PBE0, 6 runs (116 atoms): 288 to 485 s each on 16 vCPUs (AMD EPYC, Intel Xeon).", "melt and quench of the insulator on the channel with PET-MAD, 10 runs (293 atoms): 665 to 2,904 s each on 16 vCPUs (AMD EPYC, Intel Xeon).", "r²SCAN relaxation of the stack in our DFT code, 10 runs (383 atoms): 423 to 1,124 s each on 16 vCPUs (Intel Xeon)."]}